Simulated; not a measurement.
{"formula": "Ba3Au2Zn2", "space_group": "Immm", "property": "relaxed structure and formation energy", "method": {"name": "r²SCAN", "program": "dft", "known_error": "On alloys and other crystals with few anions or none in our tests, it missed measured formation enthalpies by 0.05 eV per atom and volumes by 1.5% on average. Its competing phases and elements may have used any of our builds. Put on one zero, their energies agreed within 0.13 meV per atom in nine of ten, but about one magnetic run in fifty ended in another state."}, "notes": ["A learned potential took the relaxation's first steps, and DFT finished it. No distortion of lower symmetry was looked for, except any that an order of spins or orbitals brings, so the crystal may be unstable against one.", "The values with spin–orbit coupling rest on a further run, with no atom moved. All the others leave it out.", "The hull is built from a list of measured and predicted phases of these elements, in the same method. Most of those were relaxed by a learned potential and then loosely by DFT, which in a few left the potential's cell as it was.", "In our tests the cohesive energies of 22 transition metals missed by 0.4 eV per atom on average, and a compound carries its elements' errors in proportion.", "The states at the Fermi level are averaged over about 0.1 eV.", "A label such as Ba1 counts that element's sites, in the structure's order.", "The formation energy is relative to bcc Ba, fcc Au and hcp Zn.", "Our list of phases has no other structure of this formula, so none was compared."], "structure": {"cell": {"a": 4.653, "b": 4.594, "c": 20.683}, "sites": [["Ba", "2a", 0, 0, 0], ["Ba", "4j", 0.5, 0, 0.3172], ["Au", "4j", 0.5, 0, 0.1336], ["Zn", "4i", 0, 0, 0.4364]], "relaxed_in": "r²SCAN", "before_relaxation": {"source": "a calculated one from the Alexandria database", "space_group": "Immm", "cell": {"a": 4.645, "b": 4.689, "c": 20.822}, "sites": [["Ba", "2a", 0, 0, 0], ["Ba", "4j", 0.5, 0, 0.3166], ["Au", "4j", 0.5, 0, 0.1344], ["Zn", "4i", 0, 0, 0.436]]}}, "values": {"formation_energy_eV_per_atom": -0.535, "energy_above_hull_meV_per_atom": 16, "cohesive_energy_eV_per_atom": 2.81, "band_gap_eV": 0.0, "states_at_fermi_level_per_eV_per_atom": 0.67, "unenhanced_sommerfeld_coefficient_mJ_per_K2_per_mol_of_atoms": 1.59, "density_g_per_cm3": 7.04, "volume_Å3_per_atom": 31.58, "magnetic_order": "none", "formation_energy_with_spin_orbit_eV_per_atom": -0.54, "band_gap_with_spin_orbit_eV": 0.0, "states_at_fermi_level_with_spin_orbit_per_eV_per_atom": 0.71, "dimensions_of_bonding": 3, "is_polar": false, "nearest_neighbours_Å": {"Zn–Zn": 2.63, "Au–Zn": 2.71, "Ba–Zn": 3.39}, "neighbours": {"Ba1": "8 Zn at 3.52 Å and 4 Au at 3.61 Å", "Ba2": "2 Zn at 3.39 Å, 5 Au (4 at 3.42 and 1 at 3.80 Å) and 4 Ba at 4.29 Å", "Au": "2 Zn at 2.71 Å (116° apart) and 7 Ba (4 at 3.42, 2 at 3.61 and 1 at 3.80 Å)", "Zn": "1 Zn at 2.63 Å, 2 Au at 2.71 Å and 6 Ba (2 at 3.39 and 4 at 3.52 Å)"}, "lowest_mixture_of_other_formulas": [{"formula": "Ba3Au2", "space_group": "R-3", "share_of_atoms": 0.429, "formation_energy_eV_per_atom": -0.657, "structure_is_from": "the Materials Project"}, {"formula": "BaZn5", "space_group": "Cmcm", "share_of_atoms": 0.343, "formation_energy_eV_per_atom": -0.26, "structure_is_from": "the Materials Project"}, {"formula": "BaAu", "space_group": "Pnma", "share_of_atoms": 0.229, "formation_energy_eV_per_atom": -0.789, "structure_is_from": "the Materials Project"}], "energy_above_that_mixture_meV_per_atom": 16}, "notes_on_the_results": {"notes": ["The relaxed crystal is itself among the listed phases, one from Alexandria.", "No lower state came from starting with parallel or opposed spins."]}, "run_times": {"relaxation_and_ground_state": ["The learned potential PET-MAD, first guess at the structure, which DFT may not use (7 atoms): 16 s on 4 vCPUs (Intel Xeon).", "r²SCAN single point, 10 runs: from 9 s (7 atoms, 48 k-points, spin-polarised) to 42 s (14 atoms, 72 k-points, spin-polarised, light settings) on 4 vCPUs (AMD EPYC), summing to 3.0 min.", "r²SCAN single point, 2 runs (14 atoms, spin-polarised, light settings): 16 s (120 k-points) and 20 s (72 k-points) on 16 vCPUs (AMD EPYC).", "r²SCAN relaxation (7 atoms, 240 k-points, 6 steps): 11 s on 16 vCPUs (AMD EPYC).", "r²SCAN single point with band energies (7 atoms, 200 k-points, bands at 220 k-points): 11 s on 16 vCPUs (AMD EPYC).", "r²SCAN single point with density of states (7 atoms, 147 k-points, 1,176-point k-mesh for the density of states): 12 s on 16 vCPUs (AMD EPYC).", "r²SCAN+SOC single point with density of states (7 atoms, 147 k-points, 1,176-point k-mesh for the density of states): 34 s on 16 vCPUs (AMD EPYC).", "Together these used 41 vCPU-minutes."]}}